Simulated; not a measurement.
{"formula": "ScB2C", "space_group": "Pbam", "property": "electric field gradients and quadrupole couplings", "method": {"name": "r²SCAN", "program": "dft", "known_error": "In our tests on 74 crystals, 83 quadrupole couplings of various elements lay typically 10% from the measured ones, and within 25% four times in five, though small ones can be far off."}, "notes": ["The gradients are for atoms at rest. Vzz is the tensor's principal value of largest size. A coupling is the size of eQVzz/h, for the isotope's tabulated quadrupole moment Q (Stone, IAEA, INDC(NDS)-0833, 2021). A site's number counts its element's sites in the structure's order."], "caution": "Some of these results are doubtful; see the notes after them.", "values": {"sites": {"Sc": {"Vzz_1e21_V_per_m2": -2.12, "asymmetry": 0.16, "isotope": "45Sc", "quadrupole_coupling_size_MHz": 11.3, "highest_NQR_line_MHz": 2.41}, "B1": {"Vzz_1e21_V_per_m2": 1.29, "asymmetry": 0.16, "Vzz_axis": "along c", "isotope": "11B", "quadrupole_coupling_size_MHz": 1.27, "highest_NQR_line_MHz": 0.637}, "B2": {"Vzz_1e21_V_per_m2": 0.98, "asymmetry": 0.37, "Vzz_axis": "along c", "isotope": "11B", "quadrupole_coupling_size_MHz": 0.957, "highest_NQR_line_MHz": 0.489}, "C": {"Vzz_1e21_V_per_m2": 1.08, "asymmetry": 0.21}}}, "structure": {"cell": {"a": 6.56, "b": 6.69, "c": 3.391}, "sites": [["Sc", "4g", 0.1897, 0.1933, 0], ["B", "4h", 0.0955, 0.9079, 0.5], ["B", "4h", 0.1529, 0.4678, 0.5], ["C", "4h", 0.0407, 0.6796, 0.5]], "relaxed_in": "r²SCAN", "starting_structure": "a guess, made by putting other elements into another crystal's structure, and relaxing or resizing it with learned potentials"}, "ground_state": {"method": "r²SCAN", "program": "dft", "energy_above_hull_meV_per_atom": 19, "magnetic_order": "none"}, "notes_on_the_results": {"notes": ["By Löwdin's projections, B1's p orbital along the axis of Vzz holds 0.84 electrons, and the two across it 0.89 each on average; B2's p orbital along the axis of Vzz holds 0.83 electrons, and the two across it 0.82 each on average. These counts move charge from anions to cations, so they compare only between sites with like neighbours, and to about 0.03 electron. In our tests an imbalance of under 0.2 electron followed the gradient poorly.", "At Sc and C, a coarser mesh of k-points may change the gradient by up to a quarter, or by 0.04 × 10²¹ V/m² where it is small."]}, "run_times": {"this_property": ["r²SCAN single point with electric field gradients, 2 runs (16 atoms): 8 s (576 k-points) and 10 s (1,274 k-points) on 16 vCPUs (AMD EPYC).", "r²SCAN single point (16 atoms, 576 k-points): 12 s on 16 vCPUs (AMD EPYC).", "Together these used 8.0 vCPU-minutes."]}}